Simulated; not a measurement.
{"formula": "La3Co2Ni7", "space_group": "R-3m", "property": "plasma frequency and Fermi velocity", "method": {"name": "r²SCAN", "program": "The DFT code and BoltzTraP2 26.3.1", "known_error": "In our tests on 28 metals, its plasma frequencies missed the measured ones by 13% in the median and were mostly too high, most of all in the magnets Fe and FeSn, at 1.7 and 2.6 times the measured."}, "notes": ["BoltzTraP2 interpolated the bands from 1064 irreducible k-points. The sums over the Fermi surface are at 300 K, without spin–orbit coupling. The plasma frequency is Drude's, unscreened. All electrons are taken to have one mean free path λ, which isn't calculated. Correlations that make electrons heavier are left out.", "These are the figures of the magnetic order that is given, and can change much with that order.", "The remaining notes are on the crystal's structure and ground state.", "r²SCAN puts the magnetic metals Cr, Fe and Co too low in energy beside many of their compounds, so one that has been made can seem unstable, most of all where that element is among its competing phases.", "r²SCAN can give a metal moments that are too large, or that the real one lacks, and can choose the wrong order."], "caution": "The crystal's structure or ground state is in some doubt; see the notes after the results.", "values": {"plasma_frequency_eV": 1.77, "rms_fermi_velocity_1e5_m_per_s": 1.41, "resistivity_times_mean_free_path_1e-16_ohm_m2": 24.7, "lowest_plasma_frequency_eV": 1.17, "highest_plasma_frequency_eV": 2.0, "resistivity_times_mean_free_path_along_best_axis_1e-16_ohm_m2": 19.5, "resistivity_times_mean_free_path_along_worst_axis_1e-16_ohm_m2": 52.7}, "structure": {"cell": {"a": 5.022, "c": 24.94}, "sites": [["La", "3a", 0, 0, 0], ["La", "6c", 0, 0, 0.1376], ["Co", "6c", 0, 0, 0.3326], ["Ni", "3b", 0, 0, 0.5], ["Ni", "18h", 0.1657, 0.8343, 0.4128]], "relaxed_in": "r²SCAN", "starting_structure": "a calculated one from the Alexandria database"}, "ground_state": {"method": "r²SCAN", "program": "dft", "energy_above_hull_meV_per_atom": 59, "magnetic_order": "antiferromagnetic", "kind_of_order_is_decided_in_this_method": false}, "notes_on_the_results": {"notes": ["The plasma frequency is 2.00 eV in the ab plane and 1.17 along c, with a root mean square of 1.77. On their own k-mesh, these sums have 0.91 states per eV and atom at the Fermi level.", "The resistivity times λ is 19.5 × 10⁻¹⁶ Ω m² in the ab plane and 52.7 along c, with a harmonic mean of 24.7.", "The remaining notes are on the crystal's structure and ground state.", "The magnetic order is undecided, since the lowest states are too close to rank with confidence."]}, "run_times": {"this_property": ["r²SCAN single point with band energies, 20 runs (24 atoms, 256 k-points, spin-polarised): from 1.9 min (bands at 72 k-points) to 8.7 min (bands at 161 k-points) on 16 vCPUs, summing to 1.7 h.", "BoltzTraP2, band interpolation and Boltzmann transport, 5 runs (24 atoms, 40 bands): from 6 s (30 irreducible k-points) to 14 s (1,064 irreducible k-points) on 4 vCPUs (Intel Xeon), summing to 40 s.", "Together these used 28 vCPU-hours."]}}